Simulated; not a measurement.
{"formula": "ZnGeAs2", "space_group": "I-42d", "property": "the elastic constants, and the bulk, shear and Young's moduli", "method": {"name": "small strains, starting from the crystal as relaxed in r²SCAN+rVV10", "program": "our DFT code", "run_in": "r²SCAN+rVV10", "as_run": ["Our DFT code strained the relaxed crystal, in r²SCAN+rVV10."], "in_general": "The cell is strained slightly along each independent direction, its atoms are relaxed, and the elastic constants are read from the stresses, in the ground state's own method and magnetic order. The moduli are Hill's means for a dense polycrystal at 0 K. They say how a perfect crystal gives at first, and nothing of when it yields or breaks. Our DFT code, VASP or ABINIT gives the forces and stresses, and our own scripts fit the constants to them. Outside our DFT code they also relax the atoms, and they correct VASP's stress for its cutoff."}, "notes": ["Our DFT code strained the relaxed crystal, in r²SCAN+rVV10."], "values": {"bulk_modulus_in_GPa": 73, "shear_modulus_in_GPa": 44, "Young's_modulus_in_GPa": 110}, "structure": {"cell": {"a": 5.651, "c": 11.155}, "sites": [["Zn", "4a", 0, 0, 0], ["Ge", "4b", 0, 0, 0.5], ["As", "8d", 0.2507, 0.25, 0.125]], "relaxed_in": "r²SCAN+rVV10", "starting_structure": "a measured one from the Crystallography Open Database"}, "notes_on_the_results": {"notes": ["Elastic constants in GPa (atoms relaxed under strains of about 1%, x along a and y in the plane of a and b): C₁₁ = 113, C₁₂ = 52.0, C₁₃ = 52.9, C₃₃ = 112, C₄₄ = 57.7, C₆₆ = 56.6.", "A polycrystal, by Hill's mean: bulk modulus 72.6 GPa, shear modulus 44.2 GPa, Young's modulus 110 GPa, Poisson's ratio 0.25."]}, "run_times": {"this_calculation": ["Our DFT code, r²SCAN+rVV10 relaxation in a fixed cell for the elastic constants, 4 runs (8 atoms, 288 k-points, 5 steps): 97 s to 2.4 min each on 16 vCPUs, summing to 7.4 min."]}}